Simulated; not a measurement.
{"formula": "Ca3Al3SbSi2O14", "space_group": "P321", "property": "Pockels effect", "method": {"name": "r²SCAN perturbation theory for χ⁽²⁾, the Raman tensors, the Born charges and the vibrations at Γ, in a clamped cell at 0 K and at low optical frequency", "program": "The DFT code, with our own scripts for combining those by Veithen, Gonze and Ghosez's formula", "known_error": "In our tests on ten bulk crystals with gaps over 1.5 eV in r²SCAN, a main entry was typically 16% from the measured one and 0.6 to 1.3 times it, but three or four times off against films of AlN and GaN, and other entries were rougher."}, "notes": ["r is in Voigt's notation, with x along a and z along c. Symmetry gives the entries that aren't listed, and all change sign in the inverted crystal.", "Each largest value is over all polarisations of the light and directions of the field. The field's sense, which isn't given, is the one that makes r positive, and its parts' signs follow that.", "A field E changes the refractive index n by −n³rE/2.", "The values leave out spin–orbit coupling.", "The remaining notes are on the crystal's structure and ground state.", "The gap in r²SCAN is typically 20 to 30% too narrow, by our tests."], "values": {"largest_r_pm_per_V": 1.33, "largest_n3r_pm_per_V": 6.73, "largest_n3r_over_the_permittivity_along_the_field_pm_per_V": 0.5, "of_the_largest_r": {"light_polarised": "at θ = 76° from z and φ = 30° from x", "field": "along b", "electrons_part_pm_per_V": 0.41, "ions_part_pm_per_V": 0.92, "clamped_permittivity_along_the_field": 13.4, "vibrations_that_give_most": [{"frequency_cm-1": 106, "part_pm_per_V": 0.66, "kinetic_energy": "79% on Ca and 15% on O"}, {"frequency_cm-1": 161, "part_pm_per_V": -0.32, "kinetic_energy": "45% on O and 40% on Ca"}, {"frequency_cm-1": 229, "part_pm_per_V": 0.2, "kinetic_energy": "53% on O and 39% on Ca"}]}, "r_pm_per_V": {"r11": 1.25, "r41": 0.32}, "electrons_parts_pm_per_V": {"r11": 0.43, "r41": 0.0}, "ions_parts_pm_per_V": {"r11": 0.82, "r41": 0.32}, "refractive_indices_for_light_polarised": {"across c": 1.717, "along c": 1.728}}, "structure": {"cell": {"a": 8.019, "c": 4.92}, "sites": [["Ca", "3e", 0.4254, 0, 0], ["Al", "3f", 0.7441, 0, 0.5], ["Sb", "1a", 0, 0, 0], ["Si", "2d", "1/3", "2/3", 0.4586], ["O", "2d", "1/3", "2/3", 0.7836], ["O", "6g", 0.0928, 0.227, 0.7608], ["O", "6g", 0.1562, 0.6849, 0.323]], "relaxed_in": "r²SCAN", "starting_structure": "a calculated one from the Materials Cloud three-dimensional crystals database, as copied in the data set Massive Atomic Diversity"}, "ground_state": {"method": "r²SCAN", "program": "dft", "energy_above_hull_meV_per_atom": 3, "magnetic_order": "none"}, "notes_on_the_results": {"notes": ["The electrons' response keeps r²SCAN's own gap, which is about 4.9 eV on its k-mesh, though a mesh can miss the band edges. The cell is clamped, as above its acoustic resonances, so the part that a piezoelectric strain adds is left out.", "The product n³r is largest for about the same light and field as r.", "The ratio of n³r to the clamped permittivity along the field is largest for about the same light and field as r."]}, "run_times": {"this_property": ["r²SCAN DFPT Raman tensors and χ⁽²⁾ with their ground state (23 atoms, 16 k-points, 36-point k-mesh for the density and further k-points of its own for the field's response): 69 s on 16 vCPUs (AMD EPYC).", "r²SCAN DFPT Γ-point phonons, permittivity and Born charges with their ground state (23 atoms, 36 k-points, further k-points of its own for the field's response): 50 s on 16 vCPUs (AMD EPYC).", "Together these used 32 vCPU-minutes."]}}